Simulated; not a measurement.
{"property": "formation energy and charge levels of a defect in a 2D semiconductor or insulator", "host": "monolayer WSi₂N₄ (MoSi₂N₄ type (α₁))", "formula": "WSi2N4", "defect": "a vacancy on an inner site of N", "symbol": "v_N(inner)", "series": ["Atoms on an inner site of N, in monolayer WSi₂N₄, with what is put in changing", "Monolayers with a vacancy on the site of an anion, with the host changing"], "method": "Plane-wave PAW DFT in our DFT code, on a free-standing monolayer that repeats only in its plane, with no symmetry and no vibrations. r²SCAN+rVV10 made 73 rough relaxations in a cell of 112 sites at one k-point, from different sites, remade bonds, random moves and net spins, and from the lowest neutral shapes among 120 relaxations in the learned potential PET-MAD and in another. r²SCAN+rVV10 relaxed the lowest few at each charge in the main cell of 252 sites at Γ, and HSE06, which has no dispersion here, relaxed the lowest few of those, and each charge's shape at the next. r²SCAN+rVV10 also tried HSE06's lowest. rev-vdW-DF2 relaxed only r²SCAN+rVV10's lowest, or failing that HSE06's. Each of these three functionals has its own lattice, which is held. Forces were brought under 0.025 eV/Å. The charges from −2 to +2 were tried. The screened hybrid is a single point on HSE06's structure. It is r²SCAN with a share of exact exchange that follows the sheet's calculated screening, from 11% at short range to 100% at long range. Spin–orbit coupling is only in the values that name it, which are single points with any moment along the normal. Each listed charge's lowest state in the main cell was tested by our DFT code's search for lower electronic states. A charged cell is corrected to a lone defect by our own form of the dielectric-slab correction (after Komsa and others, Phys. Rev. X 4, 031044), with r²SCAN+rVV10's static polarisabilities and the far atoms' potentials.", "lab_check_and_known_error": "This kind missed its lab check for levels, sites and ionisation energies, and passed it for the type of doping. The levels were measured by tunnelling in Mo and W dichalcogenides on substrates, while these sheets are free, and are themselves uncertain by 0.1 to 0.35 eV. With spin–orbit shifts added, HSE06's one-electron levels missed 21 measured depths by 0.30 eV on average (14% of the gap, against a mark of 10%), mostly by being shallower, and ordered 87% of clearly different pairs rightly. Its charge transition levels missed 12 by 0.29 eV (15%), the screened hybrid's by 0.27 (14%), and both ordered only 55% rightly. HSE06 had the measured type of doping in 24 of 26 cases, and the site, shape or spin in 10 of 14, some of them measured on thicker crystals, and two hosts' ionisation energies missed by 3% on average. Before doubtful measurements were set aside those were 25 of 29, 10 of 15 and, for three hosts, 6%. No formation energy was checked against a measurement. In r²SCAN+rVV10, and mostly in Mo and W dichalcogenides, a cell about twice as large moved formation energies and levels by 0.02 eV on average (under 1% of the mean energy or gap), though a shallow carrier's can move by 0.2. In that functional VASP repeated 49 formation energies to 0.02 eV on average (0.7% of their mean size), and 99 levels to under 0.01 eV (0.3% of the gap). In 59 cases from across this kind, a search with three times the starts found an HSE06 state that was over 0.1 eV lower (4% of a typical gap) at 10 of 195 charges, by up to 0.85 eV, though at none in a Mo or W dichalcogenide.", "definitions": "A defect counts as named while its guests stay near their sites and no other atom leaves its own by most of a bond. Other defects of the same atoms, such as swaps, weren't searched in full. Charge transition levels are thermodynamic, between the lowest shapes and spins found at each charge, and include the weakly screened energy of charging a sheet in vacuum. Of the band gaps, only the screened hybrid's and G₀W₀'s have that energy too, so a level just beyond another method's edge (a negative depth) can be inside a free sheet's gap. The screened hybrid's depths can be a few tenths of an eV too large, as its gap is mostly wider than G₀W₀'s and lacks spin–orbit coupling. A substrate or a dielectric would narrow the gap, and make donors and acceptors shallower. A carrier spreads over the cell if its mean weight on the outer half of the atoms is over 60% of that on all. A charge that is only such a carrier isn't counted, and a method that doesn't hold a charge has no value for its levels. A defect that is positive at mid-gap acts as a donor, and one that is negative as an acceptor, while a neutral one may still be a deep trap. There two charges are given where a level lies within 0.1 eV, and a neutral defect's spread carrier counts as given up. The screening length is 2π times the in-plane polarisability. One-electron levels are Kohn–Sham eigenvalues above that method's valence band, aligned by the far atoms with no charge correction. They're among the ten bands on either side of the last filled one, less those that spread over the cell. Without spin or spin–orbit coupling each holds two electrons. HSE06's solid reservoirs have r²SCAN+rVV10's cells, which are scaled to its own minimum unless they hold layers, chains or molecules. In a limit that is rich in one of the host's elements, the monolayer sets the other's, and no further compound is considered. A method in which the monolayer is unstable against its elements has no such limits. Heights count from the bent sheet, and nearest atoms are in Å from the defect's middle, with z along the normal. Moments are Hirshfeld's. A small v is a vacancy.", "notes": ["v_N(inner)(0) is counted, in r²SCAN+rVV10 and the runs that start from it, with another shape. There: One Si lies 1.13 Å outwards from a site of Si, with 3 N at 1.76 Å. A site of N is empty, and around it N–W is 2.07 Å, against 2.09 Å in the perfect sheet. Those two sites are 1.73 Å apart, one above the other.", "At the charge +2, r²SCAN+rVV10 didn't hold a further hole at the defect.", "In the screened hybrid the charge -2 is stable over less than 0.15 eV, which is within the method's error."], "host_values": {"lattice_constants_Å": {"HSE06": [2.889], "r²SCAN+rVV10": [2.892], "rev-vdW-DF2": [2.907]}, "bonds_in_HSE06_Å": {"Si–N": [1.73, 1.74], "W–N": [2.08]}, "band_gap_eV": {"HSE06": 2.64, "screened hybrid": 3.26, "r²SCAN+rVV10": 2.24, "rev-vdW-DF2": 2.08, "r²SCAN+rVV10 with spin–orbit coupling": 2.23, "G₀W₀ from r²SCAN, on HSE06's structure": 3.07}, "valence_band_from_the_vacuum_eV": {"HSE06": -5.48, "screened hybrid": -5.79, "r²SCAN+rVV10": -5.22, "rev-vdW-DF2": -5.35, "r²SCAN+rVV10 with spin–orbit coupling": -5.22}, "static_screening_length_in_r²SCAN+rVV10_Å": 46.8, "formation_energy_eV_per_formula_unit": {"HSE06": -7.08, "r²SCAN+rVV10": -7.95, "rev-vdW-DF2": -7.24}}, "formation_energy_when_neutral_eV": {"caution": "Some of these results are doubtful; see the notes after them.", "from N₂ gas": {"HSE06": 4.62, "r²SCAN+rVV10": 4.85, "rev-vdW-DF2": 4.64}, "notes_on_the_results": {"caution": ["At the charge 0, r²SCAN+rVV10 has another shape or spin than HSE06, and rev-vdW-DF2 starts from that."]}}, "charge_with_the_Fermi_level_at_mid_gap": {"HSE06": "0", "screened hybrid": "0", "r²SCAN+rVV10": "0", "rev-vdW-DF2": "0"}, "charges_stable_within_the_gap": {"HSE06": [1, 0, -1], "screened hybrid": [1, 0, -1, -2]}, "charge_transition_levels": [{"transition": "(+1/0)", "caution": "Some of these results are doubtful; see the notes after them.", "from_the_vacuum_eV": {"HSE06": -4.54, "screened hybrid": -4.53, "r²SCAN+rVV10": -4.6, "rev-vdW-DF2": -4.7, "r²SCAN+rVV10 with spin–orbit coupling": -4.6}, "above_the_valence_band_eV": {"HSE06": 0.94, "screened hybrid": 1.27, "r²SCAN+rVV10": 0.62, "rev-vdW-DF2": 0.64, "r²SCAN+rVV10 with spin–orbit coupling": 0.62}, "below_the_conduction_band_eV": {"HSE06": 1.69, "screened hybrid": 1.99, "r²SCAN+rVV10": 1.62, "rev-vdW-DF2": 1.44, "r²SCAN+rVV10 with spin–orbit coupling": 1.61}, "notes_on_the_results": {"caution": ["At the charge 0, r²SCAN+rVV10 has another shape or spin than HSE06, and rev-vdW-DF2 starts from that."]}}, {"transition": "(0/-1)", "caution": "Some of these results are doubtful; see the notes after them.", "from_the_vacuum_eV": {"HSE06": -3.79, "screened hybrid": -3.78, "r²SCAN+rVV10": -3.69, "rev-vdW-DF2": -3.94, "r²SCAN+rVV10 with spin–orbit coupling": -3.66}, "above_the_valence_band_eV": {"HSE06": 1.7, "screened hybrid": 2.01, "r²SCAN+rVV10": 1.53, "rev-vdW-DF2": 1.4, "r²SCAN+rVV10 with spin–orbit coupling": 1.55}, "below_the_conduction_band_eV": {"HSE06": 0.94, "screened hybrid": 1.25, "r²SCAN+rVV10": 0.71, "rev-vdW-DF2": 0.68, "r²SCAN+rVV10 with spin–orbit coupling": 0.68}, "notes_on_the_results": {"caution": ["At the charge 0, r²SCAN+rVV10 has another shape or spin than HSE06, and rev-vdW-DF2 starts from that."]}}, {"transition": "(-1/-2)", "from_the_vacuum_eV": {"HSE06": -2.59, "screened hybrid": -2.54, "r²SCAN+rVV10": -2.6, "rev-vdW-DF2": -2.93, "r²SCAN+rVV10 with spin–orbit coupling": -2.61}, "above_the_valence_band_eV": {"HSE06": 2.9, "screened hybrid": 3.25, "r²SCAN+rVV10": 2.62, "rev-vdW-DF2": 2.41, "r²SCAN+rVV10 with spin–orbit coupling": 2.61}, "below_the_conduction_band_eV": {"HSE06": -0.26, "screened hybrid": 0.01, "r²SCAN+rVV10": -0.37, "rev-vdW-DF2": -0.33, "r²SCAN+rVV10 with spin–orbit coupling": -0.38}}], "agreement_of_the_methods": "HSE06, r²SCAN+rVV10 and rev-vdW-DF2 agree on the sign of the formation energy from the elements, and span 0.23 eV, or 5% of the largest. HSE06, screened hybrid, r²SCAN+rVV10 and rev-vdW-DF2 agree on its charge at mid-gap. From the vacuum, the 4 functionals' (+1/0) levels span 0.17 eV, or 6% of HSE06's gap. From the vacuum, the 4 functionals' (0/-1) levels span 0.25 eV, or 9% of HSE06's gap. From the vacuum, the 4 functionals' (-1/-2) levels span 0.39 eV, or 15% of HSE06's gap.", "states": [{"charge": 1, "method": "HSE06", "net_spin_μB": 0, "structure": "A site of N is empty, and around it N–W is 2.07 Å, against 2.08 Å in the perfect sheet.", "one_electron_levels_in_the_gap_eV": {"HSE06": ["1.71 (×2): empty, 62% on W, 29% on N, 8% on Si", "2.38: empty, 37% on W, 34% on N, 29% on Si"], "r²SCAN+rVV10 with spin–orbit coupling": ["1.13 (×2): empty", "1.31 (×2): empty", "1.84 (×2): empty"]}, "charge_correction_eV": 1.11, "nearest_atoms": ["Si 0.00 0.00 2.92", "W 0.00 -1.66 0.00", "W -1.44 0.83 0.00", "W 1.44 0.83 0.00", "N 0.00 0.00 -1.24", "N 1.43 -0.83 3.42", "N 0.00 1.65 3.42", "N -1.43 -0.83 3.42", "N -1.45 2.49 1.24", "N 1.43 -2.50 1.24", "N 2.88 0.01 1.24", "N 1.45 2.49 1.24", "N -2.88 0.01 1.24", "N -1.43 -2.50 1.24"]}, {"charge": 0, "method": "HSE06", "net_spin_μB": 1, "structure": "A site of N is empty, and around it N–W is 2.07 Å, against 2.08 Å in the perfect sheet.", "largest_moments_μB": ["W 0.48", "W 0.12", "W 0.11"], "one_electron_levels_in_the_gap_eV": {"HSE06": ["0.85: up, filled, 60% on W, 30% on N, 10% on Si", "1.84: up, empty, 59% on W, 29% on N, 12% on Si", "1.99: down, empty, 58% on W, 29% on N, 13% on Si", "2.16: down, empty, 58% on W, 30% on N, 12% on Si"], "r²SCAN+rVV10 with spin–orbit coupling": ["1.65 (×2): empty", "1.88 (×2): empty", "2.06: empty"]}, "nearest_atoms": ["Si -0.02 -0.01 2.71", "W -0.02 -1.65 0.03", "W -1.45 0.81 0.03", "W 1.48 0.85 -0.02", "N 0.01 0.00 -1.21", "N -0.01 1.62 3.37", "N 1.40 -0.82 3.37", "N -1.43 -0.83 3.42", "N -1.45 2.50 1.24", "N 1.43 -2.51 1.24", "N -2.90 0.00 1.25", "N -1.45 -2.51 1.25", "N 1.47 2.51 1.22", "N 2.91 0.01 1.22"], "next_states_found": [{"higher_by_eV": {"HSE06": 0.02}, "net_spin_μB": 1, "structure": "One Si lies 1.13 Å outwards from a site of Si, with 3 N at 1.76 Å. A site of N is empty, and around it N–W is 2.07 Å, against 2.08 Å in the perfect sheet. Those two sites are 1.74 Å apart, one above the other."}]}, {"charge": -1, "method": "HSE06", "net_spin_μB": 2, "structure": "A site of N is empty, and around it N–W is 2.08 Å, against 2.08 Å in the perfect sheet. Of the host's atoms, these have drawn together: Si–W from 3.41 to 2.97 Å (×2) and Si–W from 3.41 to 2.98 Å.", "largest_moments_μB": ["W 0.45", "W 0.45", "W 0.45", "Si 0.18"], "one_electron_levels_in_the_gap_eV": {"HSE06": ["0.90 (×2): up, filled, 56% on W, 30% on N, 14% on Si", "2.33 (×2): down, empty, 54% on W, 29% on N, 17% on Si"], "r²SCAN+rVV10 with spin–orbit coupling": ["0.84: filled", "0.97: filled", "1.74: empty", "1.88: empty"]}, "charge_correction_eV": 1.12, "nearest_atoms": ["Si 0.00 0.00 2.49", "W -1.46 0.84 0.04", "W 0.00 -1.69 0.04", "W 1.46 0.84 0.04", "N 0.00 0.00 -1.18", "N 1.40 -0.81 3.35", "N 0.00 1.62 3.35", "N -1.40 -0.81 3.35", "N -1.47 2.53 1.24", "N 2.93 0.01 1.24", "N 1.47 2.53 1.24", "N -2.93 0.01 1.24", "N -1.46 -2.54 1.24", "N 1.46 -2.54 1.24"], "next_states_found": [{"higher_by_eV": {"HSE06": 0.09}, "net_spin_μB": 0, "structure": "One Si lies 1.49 Å outwards from a site of Si, with 3 N at 1.91 Å. A site of N is empty, and around it N–W is 2.07 Å, against 2.08 Å in the perfect sheet. Those two sites are 1.74 Å apart, one above the other."}, {"higher_by_eV": {"HSE06": 0.16}, "net_spin_μB": 0, "structure": "A site of N is empty, and around it N–W is 2.08 Å, against 2.08 Å in the perfect sheet. Of the host's atoms, these have drawn together: Si–W from 3.41 to 2.95 Å, Si–W from 3.41 to 2.96 Å and Si–W from 3.41 to 3.03 Å. Its moments are opposed (a broken-symmetry state), so this isn't a true gap between multiplets."}]}, {"charge": -2, "method": "HSE06", "net_spin_μB": 1, "structure": "A site of N is empty, and around it N–W is 2.08 Å, against 2.08 Å in the perfect sheet. Of the host's atoms, these have drawn together: Si–W from 3.41 to 2.78 Å, Si–W from 3.41 to 2.80 Å and Si–W from 3.41 to 2.82 Å.", "largest_moments_μB": ["W 0.38", "W 0.20", "Si 0.12", "W 0.05"], "one_electron_levels_in_the_gap_eV": {"HSE06": ["1.04: up, filled, 53% on W, 30% on N, 18% on Si", "1.23: up, filled, 52% on W, 29% on N, 19% on Si", "1.40: down, filled, 51% on W, 29% on N, 20% on Si", "2.34: down, empty, 52% on W, 29% on N, 19% on Si"], "r²SCAN+rVV10 with spin–orbit coupling": ["1.02: filled", "1.23: filled", "1.36: filled", "1.84: empty"]}, "charge_correction_eV": 4.51, "nearest_atoms": ["Si 0.02 0.04 2.30", "W -0.01 -1.68 0.07", "W -1.47 0.82 0.07", "W 1.48 0.84 0.07", "N 0.00 0.00 -1.15", "N 1.39 -0.81 3.34", "N 0.00 1.62 3.33", "N -1.40 -0.81 3.36", "N 1.46 -2.54 1.24", "N -1.48 2.54 1.24", "N -1.47 -2.55 1.25", "N -2.95 0.00 1.25", "N 1.48 2.56 1.24", "N 2.96 0.00 1.24"]}], "lowest_neutral_shapes_of_the_search": [{"method": "r²SCAN+rVV10, roughly, in the small cell", "above_the_lowest_eV": 0.0, "net_spin_μB": 1, "structure": "One Si lies 1.13 Å outwards from a site of Si, with 3 N at 1.76 Å. A site of N is empty, and around it N–W is 2.07 Å, against 2.09 Å in the perfect sheet. Those two sites are 1.73 Å apart, one above the other."}, {"method": "r²SCAN+rVV10, roughly, in the small cell", "above_the_lowest_eV": 0.04, "net_spin_μB": 1, "structure": "A site of N is empty, and around it N–W is 2.08 Å, against 2.09 Å in the perfect sheet."}], "run_times": ["r²SCAN+rVV10 single point in our DFT code (112 atoms): 21 s on 4 vCPUs (AMD EPYC).", "r²SCAN+rVV10 rough relaxations of the search, up to eight in turn, in our DFT code, 17 runs (111 atoms): 103 to 4,437 s each on 4 vCPUs (AMD EPYC, Intel Xeon).", "relaxations with a learned potential, and not DFT (111 atoms): 8 s on one shared H100.", "relaxations with the learned potential PET-MAD, and not DFT (111 atoms): 181 s on 16 vCPUs (Intel Xeon).", "r²SCAN+rVV10 single point in our DFT code, 6 runs (251 to 252 atoms): 49 to 206 s each on 16 vCPUs (AMD EPYC, Intel Xeon).", "r²SCAN+rVV10 relaxation in our DFT code, 7 runs (251 atoms): 65 to 309 s each on 16 vCPUs (AMD EPYC, Intel Xeon).", "HSE06 single point in our DFT code (252 atoms): 15 s on one H200.", "HSE06 relaxation in our DFT code, 6 runs (251 atoms): 12 to 28 s each on one H200.", "HSE06 relaxation in our DFT code, 7 runs (251 atoms): 534 to 3,838 s each on 16 vCPUs (AMD EPYC, AMD EPYC 9755, Intel Xeon).", "HSE06 search for a lower electronic state in our DFT code, 6 runs (251 atoms): 52 to 95 s each on one H100.", "r²SCAN+rVV10 search for a lower electronic state in our DFT code, 6 runs (251 atoms): 241 to 1,460 s each on 16 vCPUs (AMD EPYC, Intel Xeon).", "screened hybrid single point in our DFT code (252 atoms): 31 s on one H200.", "screened hybrid single point with a search for a lower electronic state in our DFT code, 4 runs (251 atoms): 59 to 218 s each on one H100.", "rev-vdW-DF2 single point in our DFT code (252 atoms): 57 s on 16 vCPUs (AMD EPYC).", "rev-vdW-DF2 relaxation with a search for a lower electronic state in our DFT code, 4 runs (251 atoms): 184 to 810 s each on 16 vCPUs (Intel Xeon).", "r²SCAN+rVV10 spin–orbit single point in our DFT code (252 atoms): 18 s on one H200.", "r²SCAN+rVV10 spin–orbit single point with a search for a lower electronic state in our DFT code, 4 runs (251 atoms): 24 to 65 s each on one H100."]}